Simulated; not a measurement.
{"formula": "RuP3", "space_group": "P-1", "property": "Seebeck coefficient against doping and temperature", "of": {"carriers": "holes"}, "method": {"name": "Boltzmann equation at a constant relaxation time, on HSE06's bands with spin–orbit coupling, as our own script fitted them to its levels and r²SCAN's", "program": "The DFT code and BoltzTraP2 26.3.1"}, "notes": ["BoltzTraP2 interpolated the bands from 549 k-points that symmetry leaves distinct, and misses further points near the edges by about 2 meV.", "Each mass is that of one parabolic band with as many holes and the same conductivity or Seebeck coefficient.", "The values without an axis are for grains of all orientations side by side. In so low a symmetry the axes are the conductivity's principal ones, which are found anew at each doping and temperature.", "While one sign of carrier conducts, the coefficient depends on how the relaxation time changes with energy, and not on its length. The second set of values has scattering in proportion to the density of states, which in doped crystals missed measurements by more, nearly always falling short, and sometimes had the wrong sign.", "Doping only moves the Fermi level in the static crystal's bands, which is crude at 10²¹ per cm³. Phonon drag and polarons are left out, and whether the crystal can be so doped or so heated isn't calculated.", "The remaining notes are on the crystal's structure and ground state.", "The gap in r²SCAN is typically 20 to 30% too narrow, by our tests."], "caution": "Some of these results are doubtful; see the notes after them.", "structure": {"cell": {"a": 5.895, "b": 5.953, "c": 8.118, "alpha": 68.66, "beta": 70.26, "gamma": 72.78}, "sites": [["Ru", "2i", 0.2232, 0.3664, 0.0437], ["Ru", "2i", 0.2726, 0.0699, 0.6278], ["P", "2i", 0.1604, 0.7815, 0.3424], ["P", "2i", 0.1774, 0.6619, 0.7658], ["P", "2i", 0.1825, 0.0519, 0.9409], ["P", "2i", 0.3068, 0.4713, 0.5521], ["P", "2i", 0.3297, 0.0814, 0.3195], ["P", "2i", 0.3476, 0.6832, 0.0855]], "relaxed_in": "r²SCAN", "starting_structure": "a calculated one from the Materials Project"}, "values": {"net_doping_per_cm3": [1e+18, 1e+19, 1e+20, 1e+21], "seebeck_coefficient_microvolt_per_K": {"300 K": [668, 470, 279, 118], "600 K": [763, 565, 368, 179], "900 K": [803, 604, 406, 211]}, "seebeck_coefficient_with_scattering_by_density_of_states_microvolt_per_K": {"300 K": [579, 382, 195, 74], "600 K": [701, 503, 308, 138], "900 K": [761, 563, 366, 180]}, "seebeck_coefficient_by_axis_microvolt_per_K": {"best conducting": {"300 K": [669, 471, 280, 114], "600 K": [756, 558, 360, 169], "900 K": [793, 595, 397, 200]}, "second": {"300 K": [662, 464, 272, 126], "600 K": [773, 575, 378, 192], "900 K": [813, 614, 416, 220]}, "third": {"300 K": [674, 476, 282, 116], "600 K": [770, 572, 375, 189], "900 K": [814, 616, 418, 223]}}, "conductivity_over_relaxation_time_1e18_per_ohm_m_s": {"300 K": [0.016, 0.16, 1.6, 13], "600 K": [0.012, 0.12, 1.2, 11], "900 K": [0.01, 0.1, 1.0, 9.7]}, "conductivity_over_relaxation_time_by_axis_1e18_per_ohm_m_s": {"best conducting": {"300 K": [0.027, 0.27, 2.6, 22], "600 K": [0.02, 0.2, 2.0, 18], "900 K": [0.016, 0.16, 1.6, 15]}, "second": {"300 K": [0.013, 0.13, 1.2, 9.3], "600 K": [0.0099, 0.098, 0.97, 9.1], "900 K": [0.0087, 0.087, 0.87, 8.3]}, "third": {"300 K": [0.0091, 0.09, 0.88, 7.0], "600 K": [0.0071, 0.071, 0.7, 6.5], "900 K": [0.0062, 0.062, 0.62, 5.9]}}, "undoped_seebeck_coefficient_microvolt_per_K": {"900 K": -364}, "undoped_seebeck_coefficient_with_scattering_by_density_of_states_microvolt_per_K": {"900 K": -854}, "undoped_seebeck_coefficient_by_axis_microvolt_per_K": {"best conducting": {"900 K": -400}, "second": {"900 K": -476}, "third": {"900 K": -53}}, "undoped_conductivity_over_relaxation_time_1e18_per_ohm_m_s": {"900 K": 8.9e-05}, "undoped_conductivity_over_relaxation_time_by_axis_1e18_per_ohm_m_s": {"best conducting": {"900 K": 0.00013}, "second": {"900 K": 8.9e-05}, "third": {"900 K": 4.7e-05}}, "undoped_carriers_of_each_sign_per_cm3": {"900 K": 2900000000000000.0}, "fermi_level_below_the_valence_band_top_eV": {"300 K": [-0.13, -0.07, -0.01, 0.07], "600 K": [-0.33, -0.21, -0.09, 0.04], "900 K": [-0.55, -0.38, -0.2, 0.0]}, "conductivity_mass_in_electron_masses": {"300 K": [1.7, 1.7, 1.8, 2.2], "600 K": [2.3, 2.3, 2.3, 2.5], "900 K": [2.7, 2.7, 2.7, 2.9]}, "seebeck_mass_in_electron_masses": {"300 K": [3.9, 3.9, 4.0, 4.4], "600 K": [4.0, 4.0, 4.0, 4.0], "900 K": [3.7, 3.7, 3.6, 3.5]}, "highest_power_factor_over_relaxation_time_1e10_W_per_m_K2_s": {"300 K": 18, "600 K": 36, "900 K": 43}, "doping_at_that_power_factor_per_cm3": {"300 K": 6e+20, "600 K": 1e+21, "900 K": 1e+21}, "seebeck_coefficient_at_that_power_factor_microvolt_per_K": {"300 K": 146, "600 K": 179, "900 K": 211}, "gap_of_these_bands_eV": 1.91}, "ground_state": {"method": "r²SCAN", "program": "dft", "energy_above_hull_meV_per_atom": 0, "magnetic_order": "none"}, "notes_on_the_results": {"notes": ["The bands are r²SCAN's, corrected by a fit to HSE06's own levels at 64 k-points. Near the edges the fit misses a point that is left out of it by about 28 meV, on average.", "The bands have a gap of 1.91 eV, against a gap of 1.17 eV in r²SCAN with spin–orbit coupling.", "Within 0.3 eV of their top, the valence bands have maxima at Γ (one valley), at a point near k = (−0.03, 0.43, 0.02) (2 valleys, 0.01 eV lower), at the zone-boundary point k = (0.5, 0, 0.5) (one valley, 0.09 eV lower), at a point near k = (−0.03, 0.24, 0.06) (2 valleys, 0.14 eV lower) and further off at other points. Here k is in the reciprocal axes of the conventional cell. Near the valence band's top the fit misses one of HSE06's own levels by 59 meV, so a valley there may be only the fit's, and the holes' masses and coefficients may be well off. Valleys with a barrier of under 15 meV between them count as one.", "The undoped values hang on the gap, and the coefficient above all on the assumption that electrons and holes have the same relaxation time. At 900 K they hold only for a perfect crystal, since a real one's defects can outnumber so few carriers. At 900 K the coefficient can be tens of μV/K off, since the sums count no state over 18 kT from the Fermi level. At 300 and 600 K the gap is too wide for the sums to give them.", "The highest power factor is sought among the dopings of 10¹⁷ to 10²¹ per cm³ that give the coefficient the carriers' own sign, and leave the Fermi level within 0.5 eV of the gap. At 600 and 900 K it is still rising at one of those limits."], "on_the_method": {"known_error": "In our only tests with gaps over 1 eV in r²SCAN, on three oxides and TiCoSb, whose gaps reach 2.2 eV, it fell short of all 14 measured coefficients, typically by a third."}}, "run_times": {"this_property": ["r²SCAN+SOC single point with band energies, 9 runs (16 atoms, 48 k-points): from 16 s (bands at 10 k-points) to 43 s (bands at 112 k-points) on 16 vCPUs (AMD EPYC), summing to 5.3 min.", "Gaussian-process model of a hybrid's correction to the bands, 5 runs: 3 to 5 s each on 4 vCPUs (AMD EPYC), summing to 18 s.", "HSE06+SOC single point with band energies, 4 runs (16 atoms, 18 k-points, light settings): from 1.9 min (bands at 12 k-points) to 2.8 min (bands at 18 k-points) on 16 vCPUs (AMD EPYC), summing to 9.1 min.", "BoltzTraP2, band interpolation and Boltzmann transport (16 atoms, 12 bands, 549 irreducible k-points): 13 s on 4 vCPUs (AMD EPYC).", "BoltzTraP2, band interpolation and search for valleys (16 atoms, 12 bands, 549 irreducible k-points): 8 s on 4 vCPUs (AMD EPYC).", "Together these used 3.9 vCPU-hours."]}}